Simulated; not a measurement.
{"formula": "CaGd2S2F4", "space_group": "I4/mmm", "property": "altermagnetism and spin splitting", "method": {"name": "r²SCAN", "program": "dft", "known_error": "Its classing of a given order agreed with a second analysis for all 137 antiferromagnets in our tests, so it is as sure as the calculated order and structure."}, "notes": ["These values belong to the calculated collinear order, which may well not be the real one, and another order would have others.", "In the calculated order, spins are opposed in half of the Gd–Gd pairs at 3.84 Å and in half at 4.60 Å. The real crystal's pattern can be another.", "The remaining notes are on the crystal's structure and ground state.", "The gap in r²SCAN is typically 20 to 30% too narrow, by our tests.", "r²SCAN can choose the wrong magnetic order, or give one to a crystal that really has none."], "values": {"is_altermagnet": false, "largest_spin_moment_within_a_sphere_μB": 6.93}, "structure": {"cell": {"a": 3.839, "c": 19.141}, "sites": [["Ca", "2a", 0, 0, 0], ["Gd", "4e", 0, 0, 0.3471], ["S", "4e", 0, 0, 0.1975], ["F", "8g", 0, 0.5, 0.0703]], "relaxed_in": "r²SCAN", "starting_structure": "a calculated one, made by putting other elements into a structure from the Materials Project or the Crystallography Open Database and relaxing it with the learned potential PET-OMat"}, "ground_state": {"method": "r²SCAN", "program": "dft", "energy_above_hull_meV_per_atom": 0, "magnetic_order": "antiferromagnetic"}, "notes_on_the_results": {"notes": ["It isn't an altermagnet, since a translation takes one spin's atoms to the other's, which makes the two spins' bands the same at every k-point. None of the orders that were searched is one."]}}